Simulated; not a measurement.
{"formula": "MnSi", "space_group": "P2_13", "property": "phonon spectrum", "method": {"name": "harmonic phonons by finite displacements in r²SCAN", "program": "The DFT code for the forces and phonopy 4.13 for the interpolation, with our own scripts for the force constants and sums", "known_error": "In our tests on crystals that r²SCAN makes magnetic metals, the highest optical frequency at Γ, without any longitudinal shift, was typically 4% from the measured one and at worst 19% (12 crystals), but it gave a stable ferromagnet (hcp Co) a large imaginary mode in two programs."}, "notes": ["The force constants are from frozen waves at 4 distinct wavevectors, on a superlattice that is at least 9 Å across.", "The electrons are smeared by 0.15 eV, which weakens any anomaly that comes from the Fermi surface.", "On a superlattice under 10 Å across the displacements may be off by 5% or more, since it has few of the long waves on which they rest.", "The sums over the modes are given whether or not the crystal survives to each temperature, and leave out anharmonicity, thermal expansion, the electrons' part and the spins' part.", "The k-points can move a metal's low modes far: in our tests a denser mesh raised one by half in one metal, and made a large imaginary one real in another.", "An instability that the Fermi surface causes between the calculated wavevectors could be missed, as could a weak one to a uniform strain.", "The Debye temperature is that of a Debye spectrum with the same mean frequency, and can lie far from the usual one, which rests on the sound waves.", "The dispersion's lines are in the reciprocal axes of the conventional cell, and run from Γ up to the wave that doubles the primitive cell. A point with * is interpolated, which is least sure for the lowest branches, and can make a real mode imaginary. On a superlattice under 10 Å across, a low mode with * can be off by half or more, as one was in our test of HfVGe.", "The remaining notes are on the crystal's structure and ground state.", "r²SCAN can give a metal moments that are too large, or that the real one lacks, and can choose the wrong order."], "structure": {"cell": {"a": 4.556}, "sites": [["Mn", "4a", 0.1109, 0.1109, 0.1109], ["Si", "4a", 0.4047, 0.4047, 0.4047]], "relaxed_in": "r²SCAN", "starting_structure": "a measured one from the Crystallography Open Database"}, "values": {"has_imaginary_modes": false, "highest_frequency_cm-1": 447, "optical_frequencies_at_gamma_cm-1": [194, 194, 201, 201, 201, 222, 222, 222, 267, 308, 308, 308, 311, 311, 337, 337, 337, 397, 447, 447, 447], "frequencies_at_zone_boundary_cm-1": {"X": [135, 135, 143, 143, 184, 184, 214, 214, 240, 240, 254, 254, 281, 281, 290, 290, 324, 324, 341, 341, 428, 428, 443, 443], "M": [159, 159, 161, 161, 203, 203, 212, 212, 249, 249, 252, 252, 264, 264, 298, 298, 308, 308, 317, 317, 422, 422, 433, 433], "R": [201, 201, 201, 201, 202, 202, 202, 202, 223, 223, 223, 223, 267, 267, 267, 267, 316, 316, 316, 316, 419, 419, 419, 419]}, "dispersion_cm-1": {"(ζ, 0, 0)": {"ζ = 0": [0, 0, 0, 194, 194, 201, 201, 201, 222, 222, 222, 267, 309, 309, 309, 311, 311, 337, 337, 337, 397, 447, 447, 447], "ζ = 1/8*": [37, 40, 66, 190, 191, 194, 202, 203, 219, 227, 232, 265, 299, 304, 309, 312, 320, 330, 337, 341, 400, 445, 446, 446], "ζ = 1/4*": [73, 78, 125, 178, 184, 194, 201, 202, 218, 235, 249, 256, 292, 298, 303, 313, 318, 324, 338, 342, 408, 442, 444, 446], "ζ = 3/8*": [106, 113, 156, 160, 183, 188, 205, 207, 228, 241, 242, 264, 288, 291, 292, 295, 321, 325, 340, 342, 418, 436, 443, 444], "ζ = 1/2": [135, 135, 143, 143, 184, 184, 214, 214, 240, 240, 254, 254, 281, 281, 290, 290, 324, 324, 341, 341, 428, 428, 443, 443]}, "(ζ, ζ, 0)": {"ζ = 0": [0, 0, 0, 194, 194, 201, 201, 201, 222, 222, 222, 267, 309, 309, 309, 311, 311, 337, 337, 337, 397, 447, 447, 447], "ζ = 1/8*": [54, 58, 90, 187, 187, 193, 198, 208, 223, 230, 233, 264, 292, 302, 308, 315, 319, 329, 335, 342, 403, 444, 445, 446], "ζ = 1/4*": [103, 107, 165, 170, 178, 193, 203, 211, 226, 242, 245, 256, 275, 289, 305, 306, 315, 320, 333, 342, 413, 437, 440, 443], "ζ = 3/8*": [141, 144, 161, 168, 193, 202, 214, 222, 228, 242, 252, 264, 269, 272, 283, 302, 306, 311, 325, 335, 420, 427, 435, 437], "ζ = 1/2": [159, 159, 161, 161, 203, 203, 212, 212, 249, 249, 252, 252, 264, 264, 298, 298, 308, 308, 317, 317, 422, 422, 433, 433]}, "(ζ, ζ, ζ)": {"ζ = 0": [0, 0, 0, 194, 194, 201, 201, 201, 222, 222, 222, 267, 309, 309, 309, 311, 311, 337, 337, 337, 397, 447, 447, 447], "ζ = 1/8*": [68, 69, 107, 182, 185, 192, 201, 210, 228, 230, 232, 264, 289, 297, 309, 313, 319, 330, 333, 341, 405, 443, 443, 446], "ζ = 1/4*": [126, 127, 164, 182, 189, 192, 211, 213, 231, 236, 239, 261, 273, 282, 292, 295, 307, 327, 332, 333, 415, 433, 434, 439], "ζ = 3/8*": [169, 173, 175, 191, 198, 207, 211, 213, 225, 233, 236, 252, 264, 273, 273, 284, 299, 319, 319, 323, 418, 423, 424, 428], "ζ = 1/2": [201, 201, 201, 201, 202, 202, 202, 202, 223, 223, 223, 223, 267, 267, 267, 267, 316, 316, 316, 316, 419, 419, 419, 419]}}, "density_of_states": {"bin_width_cm-1": 25, "percent_of_modes": [0, 0, 0, 1, 2, 4, 8, 9, 11, 11, 9, 10, 11, 8, 0, 0, 5, 11]}, "mean_frequency_cm-1": 272, "mean_frequency_by_element_cm-1": {"Mn": 241, "Si": 303}, "debye_temperature_of_the_mean_frequency_K": 522, "widest_gap_cm-1": 54, "branch_groups": [{"branches": 20, "range_cm-1": [0, 343], "kinetic_energy_percent": {"Mn": 56, "Si": 44}}, {"branches": 4, "range_cm-1": [397, 447], "kinetic_energy_percent": {"Si": 80, "Mn": 20}}], "zero_point_energy_meV_per_atom": 50.6, "vibrational_free_energy_meV_per_atom": {"50 K": 51, "100 K": 49, "200 K": 40, "298 K": 22, "600 K": -73, "1000 K": -257}, "vibrational_entropy_J_per_K_mol_atoms": {"50 K": 0.6, "100 K": 4.0, "200 K": 13.6, "298 K": 21.6, "600 K": 37.6, "1000 K": 50.1}, "isochoric_heat_capacity_J_per_K_mol_atoms": {"50 K": 1.9, "100 K": 9.1, "200 K": 18.1, "298 K": 21.4, "600 K": 24.0, "1000 K": 24.6}, "isochoric_specific_heat_at_298_K_J_per_g_K": 0.516, "mean_on_site_force_constant_N_per_m": {"Mn": 208, "Si": 166}, "rms_displacement_along_one_axis_at_298_K_Å": {"Mn": 0.06, "Si": 0.07}, "rms_displacement_along_one_axis_at_0_K_Å": {"Mn": 0.038, "Si": 0.048}}, "measured": ["The measured highest Raman-active phonon that isn't an LO mode is 452 cm⁻¹, at 17 K, by Raman scattering, on a single crystal (Eiter et al., arXiv:1401.2003, 2014).", "A measured frequency includes anharmonicity, which a harmonic one leaves out, and a mode that the measurement doesn't see can lie higher.", "Measured: Debye temperature 660 K (B20, from elastic constants).", "Measured: Debye temperature 660 K (single crystal, from elastic constants, from measured low-temperature elastic constants).", "Measured: heat capacity 45.9 J/(mol K) (B20, 298.15 K).", "Measured: heat capacity 45.93 J/(mol K) (298.15 K).", "Measured: highest zone-centre phonon 452 cm⁻¹ (single crystal, 17 K, Raman scattering).", "Measured: highest zone-centre phonon 447 cm⁻¹ (single crystal, 288 K, Raman scattering).", "Measured: standard entropy 46.5 J/(mol K), or 23.2 J/(K·mol of atoms) (298 K).", "Measured: standard entropy 46.5 J/(mol K) (298 K).", "Measured: standard entropy 46.2 J/(mol K) (cubic, 298 K)."], "ground_state": {"method": "r²SCAN", "program": "dft", "energy_above_hull_meV_per_atom": 0, "magnetic_order": "ferromagnetic"}, "notes_on_the_results": {"notes": ["The zone's boundary is listed only where a wave doubles the cell. The softest mode there has 64% of its kinetic energy on Mn and 36% on Si, and moves the atoms mostly across the wavevector.", "The forces are those of its calculated ferromagnetic order at 0 K."]}, "run_times": {"this_property": ["r²SCAN single point (8 atoms, 1,024 k-points, spin-polarised): 32 s on 4 vCPUs (AMD EPYC).", "r²SCAN single point, 20 runs (spin-polarised): from 77 s (8 atoms, 1,024 k-points) to 5.5 min (16 atoms, 512 k-points) on 16 vCPUs, summing to 50 min.", "phonopy, phonon spectrum and thermal properties from given force constants (8 atoms): 2 s on 4 vCPUs (AMD EPYC).", "phonopy, phonon density of states from given force constants (8 atoms): 2 s on 4 vCPUs (AMD EPYC).", "phonopy, phonon dispersion from given force constants (8 atoms): 1 s on 4 vCPUs (AMD EPYC).", "Together these used 13 vCPU-hours."]}}